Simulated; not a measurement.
{"formula": "MgIn2O4", "space_group": "Imma", "property": "quasiparticle band gap", "method": {"name": "G₀W₀ from r²SCAN, without phonons or spin–orbit coupling, but for the values that name the coupling", "program": "dft", "known_error": "In our tests on 25 oxides such as SnO₂, CaO and LaAlO₃, G₀W₀ from r²SCAN missed 12 measured band gaps by 0.4 eV on average, either way, and lay 0.3 above 13 edges of absorption."}, "notes": ["For the gap with spin–orbit coupling, each band edge is moved as the coupling moves it in r²SCAN.", "Excitons absorb light below this gap: by some tens of meV in a covalent semiconductor, by up to several tenths of an eV in an oxide, and by 1 to 4 eV where molecular ions or separate groups, such as NO₂⁻ or VO₄³⁻, hold them.", "The DFT code gives the quasiparticle levels, and our own scripts extrapolate them in plane waves and k-points and interpolate them onto a denser mesh of k-points."], "values": {"band_gap_eV": 3.52, "gap_type": "direct", "valence_top_at": "Γ", "conduction_bottom_at": "Γ", "least_direct_gap_eV": 3.52, "numerical_error_eV": 0.08, "quasiparticle_weight_at_valence_top": 0.76, "quasiparticle_weight_at_conduction_bottom": 0.83, "gap_between_the_same_states_in_r²SCAN_eV": 2.01, "gap_between_the_same_states_with_bare_exchange_eV": 10.6, "band_gap_with_spin_orbit_eV": 3.52, "least_direct_gap_with_spin_orbit_eV": 3.52}, "structure": {"cell": {"a": 6.241, "b": 6.357, "c": 8.847}, "sites": [["Mg", "4c", 0.25, 0.25, 0.25], ["In", "4a", 0, 0, 0], ["In", "4e", 0, 0.25, 0.6308], ["O", "8h", 0, 0.0241, 0.2428], ["O", "8i", 0.2358, 0.25, 0.0119]], "relaxed_in": "r²SCAN", "starting_structure": "a calculated one from the Materials Project"}, "ground_state": {"method": "r²SCAN", "program": "dft", "energy_above_hull_meV_per_atom": 33, "band_gap_eV": 2.01, "magnetic_order": "none"}, "notes_on_the_results": {"notes": ["On 32 k-points, with the screening and the empty bands cut off at 100 eV, G₀W₀'s gap is an unconverged 3.04 eV. Extrapolating the mesh, from 16 and 32 points, changes that by +0.03 eV. Extrapolating the basis, by runs with harder PAW files and cutoffs of up to 260 eV on a coarser mesh, and by a remainder that is fitted to higher cutoffs in small cells, changes it by +0.45 eV. The numerical error is about ±0.08 eV, mostly from the basis.", "Spin–orbit coupling changes r²SCAN's gap by under 0.02 eV."]}, "run_times": {"this_property": ["G₀W₀@r²SCAN quasiparticle energies with their ground state, 5 runs (14 atoms): from 13 s (4 k-points, 458 bands, 100 eV screening cutoff) to 52 s (32 k-points, 458 bands, 100 eV screening cutoff) on 4 vCPUs (Intel Xeon), summing to 2.5 min.", "G₀W₀@r²SCAN quasiparticle energies with their ground state (14 atoms, 4 k-points, 1,747 bands, 260 eV screening cutoff): 30 s on 16 vCPUs (Intel Xeon).", "r²SCAN single point with band energies (14 atoms, 4×4×4 k-mesh, bands at 6 k-points): 7 s on 4 vCPUs (Intel Xeon).", "r²SCAN+SOC single point with band energies (14 atoms, 4×4×4 k-mesh, with a search for the band edges over many further k-points): 9 s on 16 vCPUs (Intel Xeon).", "Together these used 21 vCPU-minutes."]}}